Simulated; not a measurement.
{"formula": "LiCdCoF6", "space_group": "C2/c", "property": "effective masses", "method": {"name": "r²SCAN+U without spin–orbit coupling or phonons, as the bare bands' conductivity masses, averaged over each edge's carriers at 300 K", "program": "The DFT code and BoltzTraP2 26.3.1"}, "notes": ["A carrier's mass is the harmonic mean over directions.", "The distance to the next band is the least at one k-point, among the states within 0.1 eV of the edge.", "The moments are held in their order, which a real crystal may have lost at 300 K. Another order, even of nearly the same energy, can halve or double a heavy mass.", "Values are capped at 50 mₑ. A heavier mass is only rough, and the interpolation's noise can make it far too light.", "These masses can depend strongly on the U, and with the same U two codes differed by a quarter in one of our tests. Real carriers in such a crystal may hop as small polarons, which are left out.", "Coordinates of k are in the reciprocal axes of the conventional cell.", "The remaining notes are on the crystal's structure and ground state.", "In our tests on five chlorides and bromides, the gap in r²SCAN with a U was up to 1.5 eV too narrow. We have tested no fluoride, whose gap may be several eV too narrow.", "r²SCAN+U can choose the wrong magnetic order, or give one to a crystal that really has none.", "With a U, an order of the d orbitals can distort a crystal far more than it really does."], "caution": "Some of these results are doubtful; see the notes after them.", "values": {"electron_mass_mₑ": 17, "electron_masses_by_direction_mₑ": {"along a": 8.8, "along b": 15, "along c": "over 50"}, "electron_density_of_states_mass_mₑ": 11, "effective_density_of_conduction_states_at_300_K_per_cm3": 9.1e+20, "conduction_bottom_at": "zone-boundary point k = (0, 1, 0)", "distance_to_the_next_conduction_band_of_its_spin_eV": 0.2, "hole_mass_mₑ": 4.4, "hole_masses_by_direction_mₑ": {"at 21° from [10−1]": 2.2, "at 13° from [101]": 6.4, "along b": 14}, "hole_density_of_states_mass_mₑ": 5.1, "effective_density_of_valence_states_at_300_K_per_cm3": 2.9e+20, "valence_top_at": "zone-boundary point k = (0, 0, 0.5)", "distance_to_the_next_valence_band_of_its_spin_eV": 0.08}, "structure": {"cell": {"a": 5.112, "b": 8.707, "c": 9.604, "beta": 90.04}, "sites": [["Li", "4e", 0, 0.3305, 0.25], ["Cd", "4a", 0, 0, 0], ["Co", "4e", 0, 0.6662, 0.25], ["F", "8f", 0.1451, 0.4938, 0.8618], ["F", "8f", 0.1698, 0.1846, 0.8625], ["F", "8f", 0.1853, 0.1737, 0.3622]], "relaxed_in": "r²SCAN+U (U = 2.3 eV on Co)", "starting_structure": "a calculated one from the Materials Project"}, "ground_state": {"method": "r²SCAN+U", "program": "dft", "energy_above_hull_meV_per_atom": 9, "magnetic_order": "antiferromagnetic"}, "notes_on_the_results": {"notes": ["Electrons, whose edge lies at the zone-boundary point k = (0, 1, 0): 8.78 mₑ along a, 15.0 along b and 14000 along c, with a harmonic mean of 16.6. Their density-of-states mass, with all bands and valleys, is 11.0 mₑ. At the edge's own wavevector, the next band of its spin lies 0.30 eV higher. Among the states within 0.1 eV of the edge, that vertical distance falls to about 0.20 eV.", "HSE06 puts the conduction bottom at zone-boundary point k = (0, 1, 0.5), so the electrons' masses may differ from these.", "The gap of these bands, 2.25 eV, is well under HSE06's, 3.86, but HSE06 can overstate the gaps of such compounds, so either may be the nearer.", "The remaining notes are on the crystal's structure and ground state.", "The crystal's relaxation began in space group P-31c with 18 atoms in the primitive cell, and didn't keep that symmetry."], "on_the_method": {"known_error": "We have no test on magnets or on bands as narrow as its electrons' and holes', whose masses depend strongly on the functional and the U, and whose real carriers often hop as small polarons."}}, "run_times": {"this_property": ["r²SCAN+U single point with band energies, 5 runs (18 atoms, 180 k-points, spin-polarised): from 35 s (bands at 78 k-points) to 88 s (bands at 320 k-points) on 16 vCPUs (AMD EPYC), summing to 5.3 min.", "BoltzTraP2, band interpolation and Boltzmann transport (18 atoms, 10 bands, 449 irreducible k-points): 9 s on 4 vCPUs (AMD EPYC).", "Together these used 85 vCPU-minutes."]}}